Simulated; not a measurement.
{"formula": "Hf3SiC2", "space_group": "P6_3/mmc", "property": "plasma frequency and Fermi velocity", "method": {"name": "r²SCAN", "program": "The DFT code and BoltzTraP2 26.3.1", "known_error": "In our tests on 28 metals, its plasma frequencies missed the measured ones by 13% in the median and were mostly too high, most of all in the magnets Fe and FeSn, at 1.7 and 2.6 times the measured."}, "notes": ["BoltzTraP2 interpolated the bands from 4376 irreducible k-points. The sums over the Fermi surface are at 300 K, without spin–orbit coupling. The plasma frequency is Drude's, unscreened. All electrons are taken to have one mean free path λ, which isn't calculated. Correlations that make electrons heavier are left out."], "structure": {"cell": {"a": 3.293, "c": 18.54}, "sites": [["Hf", "2a", 0, 0, 0], ["Hf", "4f", "1/3", "2/3", 0.1387], ["Si", "2b", 0, 0, 0.25], ["C", "4f", "1/3", "2/3", 0.5741]], "relaxed_in": "r²SCAN", "starting_structure": "a calculated one, made by putting other elements into a structure from the Materials Project or the Crystallography Open Database and relaxing it with the learned potential PET-OMat"}, "values": {"plasma_frequency_eV": 4.95, "rms_fermi_velocity_1e5_m_per_s": 7.28, "resistivity_times_mean_free_path_1e-16_ohm_m2": 15.4, "lowest_plasma_frequency_eV": 4.7, "highest_plasma_frequency_eV": 5.07, "resistivity_times_mean_free_path_along_best_axis_1e-16_ohm_m2": 15.0, "resistivity_times_mean_free_path_along_worst_axis_1e-16_ohm_m2": 16.5}, "ground_state": {"method": "r²SCAN", "program": "dft", "energy_above_hull_meV_per_atom": 58, "magnetic_order": "none"}, "notes_on_the_results": {"notes": ["The plasma frequency is 5.07 eV in the ab plane and 4.70 along c, with a root mean square of 4.95. On their own k-mesh, these sums have 0.26 states per eV and atom at the Fermi level.", "The resistivity times λ is 15.0 × 10⁻¹⁶ Ω m² in the ab plane and 16.5 along c, with a harmonic mean of 15.4."]}, "run_times": {"this_property": ["r²SCAN single point with band energies (12 atoms, 432 k-points, bands at 48 k-points): 23 s on 4 vCPUs (AMD EPYC).", "r²SCAN single point with band energies, 12 runs (12 atoms, 432 k-points): from 12 s (bands at 132 k-points) to 53 s (bands at 1,458 k-points) on 16 vCPUs (AMD EPYC), summing to 5.7 min.", "BoltzTraP2, band interpolation and Boltzmann transport, 5 runs (12 atoms, 6 bands): from 10 s (48 irreducible k-points) to 28 s (1,680 irreducible k-points) on 4 vCPUs (Intel Xeon), summing to 69 s.", "BoltzTraP2, band interpolation and Boltzmann transport (12 atoms, 6 bands, 4,376 irreducible k-points): 1.8 min on 32 vCPUs (AMD EPYC).", "Together these used 2.6 vCPU-hours."]}}